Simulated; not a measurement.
{"formula": "CH2O2·HF", "space_group": "Pnma", "property": "electric field gradients and quadrupole couplings", "method": {"name": "r²SCAN+rVV10", "program": "dft", "known_error": "In our tests on 74 crystals, 83 quadrupole couplings of various elements lay typically 10% from the measured ones, and within 25% four times in five, though small ones can be far off."}, "notes": ["The gradients are for atoms at rest. Vzz is the tensor's principal value of largest size. A coupling is the size of eQVzz/h, for the isotope's tabulated quadrupole moment Q (Stone, IAEA, INDC(NDS)-0833, 2021). A site's number counts its element's sites in the structure's order.", "Our tests had no ²H. Where water or a CH₃, NH₃ or NH₄ group turns, a measured coupling is an average, and can be far smaller.", "The remaining notes are on the crystal's structure and ground state.", "In a crystal of molecules, the gap in r²SCAN+rVV10 was typically 35 to 45% narrower than by G₀W₀ in our tests."], "structure": {"cell": {"a": 6.465, "b": 5.335, "c": 7.166}, "sites": [["C", "4c", 0.2446, 0.25, 0.1224], ["H", "4c", 0.0913, 0.25, 0.0586], ["H", "4c", 0.1194, 0.25, 0.365], ["H", "4c", 0.3868, 0.25, 0.8145], ["O", "4c", 0.2593, 0.25, 0.3022], ["O", "4c", 0.4038, 0.25, 0.0264], ["F", "4c", 0.3796, 0.25, 0.6791]], "relaxed_in": "r²SCAN+rVV10", "starting_structure": "a measured one from the Crystallography Open Database"}, "values": {"sites": {"C": {"Vzz_1e21_V_per_m2": 4.81, "asymmetry": 0.76}, "H1": {"Vzz_1e21_V_per_m2": 2.48, "asymmetry": 0.05, "isotope": "2H", "quadrupole_coupling_size_MHz": 0.172, "highest_NQR_line_MHz": 0.131}, "H2": {"Vzz_1e21_V_per_m2": 2.37, "asymmetry": 0.14, "isotope": "2H", "quadrupole_coupling_size_MHz": 0.164, "highest_NQR_line_MHz": 0.129}, "H3": {"Vzz_1e21_V_per_m2": 2.75, "asymmetry": 0.0, "isotope": "2H", "quadrupole_coupling_size_MHz": 0.19, "highest_NQR_line_MHz": 0.143}, "O1": {"Vzz_1e21_V_per_m2": 11.8, "asymmetry": 0.07, "Vzz_axis": "at 44° to the line to its nearest atom, an H", "isotope": "17O", "quadrupole_coupling_size_MHz": 7.3, "highest_NQR_line_MHz": 2.19}, "O2": {"Vzz_1e21_V_per_m2": -10.8, "asymmetry": 0.59, "Vzz_axis": "at 89° to its shortest bond (to C)", "isotope": "17O", "quadrupole_coupling_size_MHz": 6.7, "highest_NQR_line_MHz": 1.9}, "F": {"Vzz_1e21_V_per_m2": 19.2, "asymmetry": 0.01}}}, "ground_state": {"method": "r²SCAN+rVV10", "program": "dft", "energy_above_hull_meV_per_atom": 111, "magnetic_order": "none"}, "notes_on_the_results": {"notes": ["By Löwdin's projections, O1's p orbital along the axis of Vzz holds 1.37 electrons, and the two across it 1.71 each on average; O2's p orbital along the axis of Vzz holds 1.76 electrons, and the two across it 1.50 each on average. These counts move charge from anions to cations, so they compare only between sites with like neighbours, and to about 0.03 electron. In our tests such counts followed large changes of a gradient, but not always those of about 10%.", "The remaining notes are on the crystal's structure and ground state.", "Its volume ends 9% smaller than in the measured structure from which it began. The calculation leaves out thermal and zero-point expansion."]}, "run_times": {"this_property": ["r²SCAN+rVV10 single point with electric field gradients (28 atoms, 160 k-points): 8 s on 16 vCPUs (Intel Xeon).", "r²SCAN+rVV10 single point (28 atoms, 160 k-points): 16 s on 16 vCPUs (Intel Xeon).", "Together these used 6.4 vCPU-minutes."]}}